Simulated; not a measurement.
{"formula": "Na2InSbSe4", "space_group": "P2/m", "property": "spin–orbit splittings at the band edges", "method": {"name": "r²SCAN with spin–orbit coupling", "program": "dft", "known_error": "In our tests on 11 semiconductors with no atom heavier than tellurium, r²SCAN's split-off energies were typically 5% under the measured ones (in Carrier and Wei, arXiv:cond-mat/0403409), while its gaps are usually too narrow, and its spin splittings have had only one test against measurement (Sakano et al., arXiv:1205.3005)."}, "notes": ["The bands, and so the gap, were made self-consistent with spin–orbit coupling, with no atom moved.", "The crystal has an inversion, which with time reversal keeps every level twofold, so no band's spins are split.", "Coordinates of k are in the reciprocal axes of the conventional cell.", "The remaining notes are on the crystal's structure and ground state.", "Without spin–orbit coupling, a narrow gap in r²SCAN+rVV10 of a compound of Sb, Te, Hg or Tl can be too wide as well as too narrow."], "structure": {"cell": {"a": 6.997, "b": 4.037, "c": 7.332, "beta": 108.55}, "sites": [["Na", "1a", 0, 0, 0], ["Na", "1e", 0.5, 0.5, 0], ["In", "1f", 0, 0.5, 0.5], ["Sb", "1g", 0.5, 0, 0.5], ["Se", "2m", 0.2328, 0, 0.7263], ["Se", "2n", 0.247, 0.5, 0.2666]], "relaxed_in": "r²SCAN+rVV10", "starting_structure": "a calculated one from the Alexandria database"}, "values": {"r²SCAN_gap_without_the_coupling_eV": 0.63, "r²SCAN_gap_with_the_coupling_eV": 0.63, "valence_top_at": "near k = (0.5, 0.15, 0)", "conduction_bottom_at": "zone-boundary point k = (0.5, 0.5, −0.5)", "valence_spin_splitting_meV": 0, "valence_spin_splitting_coefficient_α_eV_Å": 0, "conduction_spin_splitting_meV": 0, "conduction_spin_splitting_coefficient_α_eV_Å": 0}, "ground_state": {"method": "r²SCAN+rVV10", "program": "dft", "energy_above_hull_meV_per_atom": 21, "magnetic_order": "none"}, "notes_on_the_results": {"notes": ["Without the coupling, neither edge is a threefold level that lies clear of the other bands, so no split-off energy is given."]}, "run_times": {"this_property": ["r²SCAN single point, 2 runs (8 atoms): 7 s (54 k-points) and 22 s (200 k-points) on 4 vCPUs (Intel Xeon).", "r²SCAN single point with band energies (8 atoms, 120 k-points, bands at 193 k-points): 18 s on 16 vCPUs (Intel Xeon).", "r²SCAN single point with band energies (8 atoms, 120 k-points, bands at 34 k-points): 16 s on 4 vCPUs (Intel Xeon).", "r²SCAN+SOC single point with band energies (8 atoms, 80 k-points, with a search for the band edges over many further k-points): 17 s on 16 vCPUs (Intel Xeon).", "Together these used 12 vCPU-minutes."]}}